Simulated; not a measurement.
{"property": "core-level binding energies and their shifts (XPS)", "surface": "bare Si(100), with buckled dimers (p(2×2))", "species": "EtSH (ethanethiol), adsorbed whole. Its S is bonded to 1 Si of the surface.", "structure_from": "r²SCAN+rVV10 in our DFT code relaxed it, after a search with a learned potential. It's the lowest structure found in which the adsorbate stays whole, but the search also met a lower product of a reaction. In that functional it lies at -1.42 eV from the clean slab and the free adsorbate.", "series": ["Core levels after adsorption of H2S and the thiols, RSH, on bare Si(100), with buckled dimers (p(2×2)), changing the group R", "Core levels after adsorption of ethyl compounds, EtX, on bare Si(100), with buckled dimers (p(2×2)), changing the head group X", "Core levels after adsorption of EtSH on the bare (100) faces of group IV, changing the crystal", "Core levels after adsorption of EtSH on Si(100), changing how the surface is ended"], "slab": "The slab was cut from the bulk crystal, with 7 atomic layers and an H-capped back. The lowest 2 layers and their H are held. Here its cell has 56 Si, 22 H, 2 C and S in all, on 1.18 nm², which makes 0.85 of the added species per nm². The p(2×2) buckling stands in for the real face's closely related c(4×2).", "definition": "A binding energy is the energy that takes one electron out of that atom's core shell, with the other electrons relaxed and the nuclei held, as in the main line of an X-ray photoelectron spectrum (XPS). It counts from the clean face's vacuum level, with the substrate's own lines held where they are on the clean face, as spectra are aligned in practice. A measured spectrum counts from the sample's Fermi level, and so lies several eV lower, so it's the distances between the lines here, the substrate's included, that compare with one. A shift is this line less the other, so that a positive one is a higher binding energy. Its initial-state part is the change in the depth of the shell's Kohn–Sham level without a hole, and its final-state part is the rest, which is negative where the hole is better screened. Satellites, multiplets and vibrations are left out.", "method": "Plane-wave PAW DFT in VASP 6.6.1, in r²SCAN, HSE06 and PBEsol, all on that one structure, with a cutoff of 450 eV, real-space projectors, Gaussian smearing of 0.05 eV, a shifted 2×2 mesh, and the Coulomb kernel cut off across the vacuum. The PAW files are Si_GW, H, C and S_GW. Each energy is the difference of two self-consistent total energies, with and without the hole (ΔSCF). The hole is spherical and has no spin, and the rest of the core is frozen. The runs have no spin. The electron leaves the slab. Our own classical correction turns the thin slab, with a hole in every cell, into a thick solid with one hole. It treats the hole as a charge in a layered dielectric (after Komsa and Pasquarello, Phys. Rev. Lett. 110, 095505, 2013), whose permittivity is the slab's own answer to a field in r²SCAN. With a hole the bands' fillings are held, with few or no empty bands, so VASP's warnings of too few bands and of their order are expected. The energy is minimised until a step gains under 3 meV, or for at most 16 steps (twice, if those still gain over 30), in PBEsol from the ground state's orbitals, and then in each other functional from the last one's. That aims at the state which grows out of the ground state, though where the hole pulls an empty level down, electrons can drift into it. HSE06 took one point of that mesh, plus r²SCAN's change from there to the whole mesh. Charges are Bader's, from critic2, and count the hole's own. They're only a rough guide to a shift, since a hole makes its atom's basin swell, and the border between two atoms of one element moves easily. So a species' gain of Bader electrons overstates what the hole draws from the slab, most of all where its atom is bonded to the surface. A bond here is a distance within about 0.4 Å of the sum of two covalent radii.", "scale": "The calculation gives only differences, so each functional is made to match one measured line of each element, which no shift depends on: S 2p3/2 at 170.2 eV in H2S gas (as given by Jolly, 1980); C 1s at 290.84 eV in CH4 gas (as given by Wang and Chong, 2025); Si 2p3/2 at 107.1 eV in SiH4 gas (our estimate from the 107.3 eV that Ozaki et al., 2016 give for Si 2p, which we take for the doublet's centre).", "known_errors": "Our lab check was on bare and ended faces of Si, Ge, diamond and SiC, small organic molecules on Si and Ge, and bare III–V faces. r²SCAN missed 31 measured shifts between two lines of one element in one sample by 0.12 eV on average, or 25% of their mean size (HSE06 by 0.12 eV and PBEsol by 0.14 eV), and by 0.6 at most, and had the right sign in 24 of the 25 of 0.2 eV or more. It missed 6 distances between lines of unlike elements by 0.17 eV on average, or 0.06% (HSE06 by 0.16 eV and PBEsol by 0.24 eV), and by 0.3 at most. In a change of those from one species or surface to another it missed by 0.23 eV, or 25% of the changes' mean size. That met our own marks. It had no case like this one, with such a species on this sort of substrate, so these values' errors may be larger. On the molecules by which we chose the PAW files, r²SCAN's shifts differed on average from those of all-electron PySCF, whose whole core relaxes, by 0.29 eV for S (6%; 6 molecules; 0.05 eV in the final-state part alone), 0.05 eV for C (1%; 10 molecules; 0.03 eV in the final-state part alone) and 0.18 eV for Si (7%; 6 molecules; 0.11 eV in the final-state part alone). In tests on a few insulators and semiconductors, a line moved by 0.03 eV on average and 0.16 at most with the holes twice as far apart, at the same coverage (21 holes, in PBEsol); by 0.03 eV on average and 0.10 at most with a thicker slab (9 holes, in PBEsol); by 0.01 eV on average and 0.08 at most with a finer k-mesh (15 holes, in PBEsol); by 0.03 eV on average and 0.13 at most with a cutoff of 600 eV and exact projectors (9 holes, in r²SCAN). No shift of a surface species from a free molecule was checked against measurements, and such a one also has the error of the face's vacuum level. The lines are for this coverage, and include the field of the species in the other cells. In three PBEsol tests outside metals, a quarter of the coverage moved a line by 0.14 to 0.37 eV, or 14 to 27% of the species' change to the vacuum level. A line also depends on its structure: bonds 0.02 Å shorter moved one molecule's Hf 4f by 0.22 eV.", "substrate": {"about": "Its own lines are of a hole on one atom near the clean slab's middle, which is only 4 Å under its outermost atoms, moved by their initial-state shifts to the mean of that element's atoms there.", "binding_energy_eV": {"Si 2p3/2": {"r²SCAN": 104.24, "HSE06": 104.29, "PBEsol": 104.34}}, "standard_deviation_of_those_atoms'_levels_in_r²SCAN_eV": {"Si": 0.17}, "electronic_permittivity_in_the_slab's_middle_in_r²SCAN": 12.7, "change_of_the_vacuum_level_from_the_clean_face's_in_r²SCAN_eV": -0.74}, "lines": [{"line": "S 2p3/2", "atom": "S1", "which_is": "S in EtSH, bonded to H and C, and to Si of the surface", "atoms_like_it_with_itself": 1, "bond_lengths_ang": {"H": [1.37], "C": [1.83], "surface Si": [2.31]}, "height_over_the_clean_face's_outermost_heavy_atom_ang": 1.7, "binding_energy_eV": {"r²SCAN": 169.25, "HSE06": 169.32, "PBEsol": 169.12}, "shifts": [{"from": "free EtSH's S bonded to H and C", "eV": {"r²SCAN": 0.07, "HSE06": 0.13, "PBEsol": -0.1}, "initial-state_part_in_r²SCAN_eV": 2.86, "final-state_part_in_r²SCAN_eV": -2.79}], "in_r²SCAN": {"bader_charge_without_and_with_the_hole_e": [-0.21, -0.22], "species'_gain_of_bader_electrons_with_the_hole": 0.45, "correction_for_the_hole's_images_already_included_eV": 2.54}}, {"line": "C 1s", "atom": "C2", "which_is": "C in EtSH, bonded to 2 H, C and S", "atoms_like_it_with_itself": 1, "bond_lengths_ang": {"H": [1.09, 1.09], "C": [1.51], "S": [1.83]}, "height_over_the_clean_face's_outermost_heavy_atom_ang": 1.6, "doubt": "Its energy was slow to settle, probably as electrons drifted into a level that the hole pulls down. So every functional's value may include some or all of that transfer, and a measured line may be split, or lie higher. ", "binding_energy_eV": {"r²SCAN": 290.74, "HSE06": 290.82, "PBEsol": 290.64}, "shifts": [{"from": "free EtSH's C bonded to 2 H, C and S", "eV": {"r²SCAN": -0.8, "HSE06": -0.74, "PBEsol": -0.94}, "initial-state_part_in_r²SCAN_eV": 1.46, "final-state_part_in_r²SCAN_eV": -2.26}], "in_r²SCAN": {"bader_charge_without_and_with_the_hole_e": [-0.11, -1.1], "species'_gain_of_bader_electrons_with_the_hole": 0.34, "correction_for_the_hole's_images_already_included_eV": 2.63}}, {"line": "C 1s", "atom": "C3", "which_is": "C in EtSH, bonded to 3 H and C", "atoms_like_it_with_itself": 1, "bond_lengths_ang": {"H": [1.09, 1.09, 1.09], "C": [1.51]}, "height_over_the_clean_face's_outermost_heavy_atom_ang": 2.8, "binding_energy_eV": {"r²SCAN": 290.51, "HSE06": 290.51, "PBEsol": 290.41}, "shifts": [{"from": "free EtSH's C bonded to 3 H and C", "eV": {"r²SCAN": -0.4, "HSE06": -0.4, "PBEsol": -0.51}, "initial-state_part_in_r²SCAN_eV": 1.22, "final-state_part_in_r²SCAN_eV": -1.62}], "in_r²SCAN": {"bader_charge_without_and_with_the_hole_e": [0.08, -1.12], "species'_gain_of_bader_electrons_with_the_hole": 0.21, "correction_for_the_hole's_images_already_included_eV": 2.97}}, {"line": "Si 2p3/2", "atom": "Si4", "which_is": "surface Si bonded to 3 Si, and to S of the species", "atoms_like_it_with_itself": 1, "bond_lengths_ang": {"Si": [2.36, 2.37, 2.41], "species S": [2.31]}, "height_over_the_clean_face's_outermost_heavy_atom_ang": -0.5, "binding_energy_eV": {"r²SCAN": 104.86, "HSE06": 104.95, "PBEsol": 104.92}, "shifts": [{"from": "the substrate's own line", "eV": {"r²SCAN": 0.61, "HSE06": 0.66, "PBEsol": 0.58}, "initial-state_part_in_r²SCAN_eV": 0.54, "final-state_part_in_r²SCAN_eV": 0.07}], "in_r²SCAN": {"bader_charge_without_and_with_the_hole_e": [0.06, -0.78], "correction_for_the_hole's_images_already_included_eV": 2.35}}], "agreement_of_the_functionals": {"shifts_whose_sign_they_agree_on": 3, "shifts_whose_sign_they_disagree_on": 0, "other_shifts_within_0.1_eV_of_zero_in_one_or_more": 1, "their_mean_span": "0.15 eV, or 33% of the shifts' mean size"}, "clean_face's_top_atoms'_binding_energies_in_r²SCAN_eV": ["Si bonded to 3 Si, 0.0 Å deep: 103.74", "Si bonded to 4 Si, 1.5 Å deep: 104.27", "Si bonded to 3 Si, 0.7 Å deep: 104.46"], "structure": {"about": "In Å, with z along the outward normal. The atoms with lines are numbered, and the rest of the species and the slab's nearest atoms follow.", "cell_ang": [[10.872, 0.0, 0.0], [0.0, 10.872, 0.0], [0.0, 0.0, 23.0]], "atoms": ["S1 0.00 0.00 0.00", "C2 -1.51 1.02 -0.11", "C3 -2.39 0.86 1.12", "Si4 0.71 -0.24 -2.18", "H -3.25 1.51 1.01", "H -2.74 -0.17 1.21", "H -1.86 1.14 2.03", "H -2.03 0.73 -1.02", "H -1.15 2.04 -0.23", "H -0.65 -1.21 -0.05", "Si -1.22 -1.10 -3.25", "Si 1.58 1.73 -3.15", "Si 2.40 -1.90 -1.70", "Si -2.14 -2.71 -1.76", "Si -3.12 3.63 -1.77", "Si -4.00 1.92 -3.18", "Si 2.79 0.42 -4.69", "Si 0.09 -2.32 -4.74", "Si -2.62 0.42 -4.44", "Si 1.47 -3.51 -3.20", "Si 4.01 -0.95 -3.17"]}, "run_times": ["the ground state of a slab in VASP, in PBEsol and then r²SCAN, with its answer to a field (81 atoms): 565 s on 16 vCPUs (AMD EPYC).", "the ground state of a slab in VASP, in PBEsol and then r²SCAN and then HSE06 (81 atoms): 353 s on 16 vCPUs (AMD EPYC).", "a core hole of a slab in VASP, in PBEsol and then r²SCAN, 4 runs (81 atoms): 175 to 328 s each on 16 vCPUs (AMD EPYC).", "a core hole of a slab in VASP, in PBEsol and then r²SCAN and then HSE06, 4 runs (81 atoms): 290 to 383 s each on 16 vCPUs (AMD EPYC, Intel Xeon)."]}